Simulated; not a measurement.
{"formula": "Sr2Pd3Sb2", "space_group": "P2_1/c", "property": "plasma frequency and Fermi velocity", "method": {"name": "r²SCAN+rVV10", "program": "The DFT code and BoltzTraP2 26.3.1", "known_error": "In our tests on 28 metals, its plasma frequencies missed the measured ones by 13% in the median and were mostly too high, most of all in the magnets Fe and FeSn, at 1.7 and 2.6 times the measured."}, "notes": ["BoltzTraP2 interpolated the bands from 466 irreducible k-points. The sums over the Fermi surface are at 300 K, without spin–orbit coupling. The plasma frequency is Drude's, unscreened. All electrons are taken to have one mean free path λ, which isn't calculated. Correlations that make electrons heavier are left out."], "caution": "Some of these results are doubtful; see the notes after them.", "structure": {"cell": {"a": 6.446, "b": 8.347, "c": 7.637, "beta": 121.11}, "sites": [["Sr", "4e", 0.1879, 0.1439, 0.4276], ["Pd", "2a", 0, 0, 0], ["Pd", "4e", 0.4898, 0.5706, 0.3352], ["Sb", "4e", 0.3044, 0.7207, 0.5419]], "relaxed_in": "r²SCAN+rVV10", "starting_structure": "a calculated one from the Alexandria database"}, "values": {"plasma_frequency_eV": 1.28, "rms_fermi_velocity_1e5_m_per_s": 3.45, "resistivity_times_mean_free_path_1e-16_ohm_m2": 113, "lowest_plasma_frequency_eV": 0.97, "highest_plasma_frequency_eV": 1.48, "resistivity_times_mean_free_path_along_best_axis_1e-16_ohm_m2": 97.9, "resistivity_times_mean_free_path_along_worst_axis_1e-16_ohm_m2": 161}, "ground_state": {"method": "r²SCAN+rVV10", "program": "dft", "energy_above_hull_meV_per_atom": 98, "magnetic_order": "none"}, "notes_on_the_results": {"notes": ["The plasma frequency is 1.48 eV at 3° from c, 1.34 along b and 0.97 at 3° from the normal to the bc plane, with a root mean square of 1.28. On their own k-mesh, these sums have 0.13 states per eV and atom at the Fermi level.", "The resistivity times λ is 97.9 × 10⁻¹⁶ Ω m² along b, 98.9 at 7° from c and 161 at 7° from the normal to the bc plane, with a harmonic mean of 113.", "In this method it has few carriers, whose number rests on a slight overlap of the bands, so these figures are only rough."]}, "run_times": {"this_property": ["r²SCAN+rVV10 single point with band energies, 5 runs (14 atoms, 144 k-points): from 27 s (bands at 180 k-points) to 92 s (bands at 320 k-points) on 16 vCPUs (Intel Xeon), summing to 3.9 min.", "BoltzTraP2, band interpolation and Boltzmann transport, 3 runs (14 atoms, 4 bands): from 3 s (180 irreducible k-points) to 5 s (466 irreducible k-points) on 4 vCPUs (AMD EPYC), summing to 12 s.", "Together these used 64 vCPU-minutes."]}}